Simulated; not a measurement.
{"series": "dissociative adsorption, as the site changes (reaction: SiH₃Cl(g) → SiH₃* + Cl*; crystal: Si; face: (110); cover of the other sites: H)", "what_changes": "the site", "about": "These values are gathered from the members' own records, and the series may have further members that aren't given here. A pair of members is compared in the methods that have both. The methods disagree on it if two put it in opposite orders, each by more than any stated margin, and it's otherwise too close to tell if one is within that margin. Signs are counted likewise. A percentage is null where the mean size is within the margin. Agreement between methods doesn't show that they're right.", "quantities": [{"quantity": "the barrier from the lowest earlier minimum on the surface to the saddle, in eV"}, {"quantity": "the largest rise on the whole way from the reactants to the products, any desorption included, in eV"}, {"quantity": "the saddle's energy from the gas, in eV"}, {"quantity": "the adsorption energy, in eV", "methods_and_checks": [{"for": ["at two bonded surface atoms (bare Si and bare Si)"], "about": "Plane-wave PAW DFT on slabs in the DFT code, with no zero-point terms. A learned potential proposed the structures, r²SCAN+rVV10 converged them, and any other method is a single point on those. This sort of step missed our check against measurements. Against 3 measured activation energies of hydrides' and HCl's sticking on Si(001) and Ge(001), with zero-point terms added and the lowest of our mechanisms for each, r²SCAN+rVV10 was off by 0.33 eV on average (98% of their mean size), and too low in each. On the same structures the error was 0.26 eV (77%) in HSE06-D3(BJ), 0.21 eV (62%) in rev-vdW-DF2, 0.19 eV (57%) in RPBE. An apparent activation energy of sticking is only a rough measure of the saddle's energy from the gas. RPBE has no dispersion term, so can put a state that dispersion binds, as it does a large adsorbed molecule, far too high. The methods' agreement is therefore also counted without it. A value “on a cluster” is a hybrid's on the slab, corrected to the named method on a cluster that is cut from it, and so isn't independent of that hybrid's."}, {"for": ["at two top atoms that face each other across a trough (bare Si and bare Si)"], "about": "Plane-wave PAW DFT on slabs in the DFT code, with no zero-point terms. A learned potential proposed the structures, r²SCAN+rVV10 converged them, and any other method is a single point on those. This sort of step missed our check against measurements. Against 3 measured activation energies of hydrides' and HCl's sticking on Si(001) and Ge(001), with zero-point terms added and the lowest of our mechanisms for each, r²SCAN+rVV10 was off by 0.33 eV on average (98% of their mean size), and too low in each. On the same structures the error was 0.26 eV (77%) in HSE06-D3(BJ), 0.21 eV (62%) in rev-vdW-DF2, 0.19 eV (57%) in RPBE. An apparent activation energy of sticking is only a rough measure of the saddle's energy from the gas. RPBE has no dispersion term, so can put a state that dispersion binds, as it does a large adsorbed molecule, far too high. The methods' agreement is therefore also counted without it."}], "members": [{"member": "at two bonded surface atoms (bare Si and bare Si)", "r²SCAN+rVV10": -0.4, "CCSD(T) on a cluster": -0.39, "HSE06-D3(BJ)": -0.51, "rev-vdW-DF2": -0.39, "RPBE": 0.21, "ωB97M-V on a cluster": -0.5}, {"member": "at two top atoms that face each other across a trough (bare Si and bare Si)", "r²SCAN+rVV10": -0.24, "HSE06-D3(BJ)": -0.37, "rev-vdW-DF2": -0.25, "RPBE": 0.15}], "agreement": {"margin": 0.03, "all methods but CCSD(T) on a cluster and RPBE and ωB97M-V on a cluster": {"on_each_member's_sign": {"agree": 2, "disagree": 0}, "on_each_pair's_order": {"agree": 1, "disagree": 0}}, "all methods": {"on_each_member's_sign": {"agree": 0, "disagree": 2}, "on_each_pair's_order": {"agree": 0, "disagree": 1}}, "HSE06-D3(BJ) against r²SCAN+rVV10": {"on_each_member's_sign": {"agree": 2, "disagree": 0}, "on_each_pair's_order": {"agree": 1, "disagree": 0}, "mean_difference": -0.12, "mean_absolute_difference_as_percent_of_the_mean_size": 37.5, "mean_absolute_difference_in_changes_between_members_as_percent_of_their_mean_size": 12.5}, "rev-vdW-DF2 against r²SCAN+rVV10": {"on_each_member's_sign": {"agree": 2, "disagree": 0}, "on_each_pair's_order": {"agree": 1, "disagree": 0}, "mean_difference": 0.0, "mean_absolute_difference_as_percent_of_the_mean_size": 3.1, "mean_absolute_difference_in_changes_between_members_as_percent_of_their_mean_size": 12.5}, "RPBE against r²SCAN+rVV10": {"on_each_member's_sign": {"agree": 0, "disagree": 2}, "on_each_pair's_order": {"agree": 0, "disagree": 1}, "mean_difference": 0.5, "mean_absolute_difference_as_percent_of_the_mean_size": 156.2, "mean_absolute_difference_in_changes_between_members_as_percent_of_their_mean_size": 137.5}}}, {"quantity": "the reaction energy, in eV", "methods_and_checks": [{"for": ["at two bonded surface atoms (bare Si and bare Si)"], "about": "Plane-wave PAW DFT on slabs in the DFT code, with no zero-point terms. A learned potential proposed the structures, r²SCAN+rVV10 converged them, and any other method is a single point on those. This sort of step missed our check against measurements. Against 3 measured activation energies of hydrides' and HCl's sticking on Si(001) and Ge(001), with zero-point terms added and the lowest of our mechanisms for each, r²SCAN+rVV10 was off by 0.33 eV on average (98% of their mean size), and too low in each. On the same structures the error was 0.26 eV (77%) in HSE06-D3(BJ), 0.21 eV (62%) in rev-vdW-DF2, 0.19 eV (57%) in RPBE. An apparent activation energy of sticking is only a rough measure of the saddle's energy from the gas. RPBE has no dispersion term, so can put a state that dispersion binds, as it does a large adsorbed molecule, far too high. The methods' agreement is therefore also counted without it. A value “on a cluster” is a hybrid's on the slab, corrected to the named method on a cluster that is cut from it, and so isn't independent of that hybrid's."}, {"for": ["at two top atoms that face each other across a trough (bare Si and bare Si)"], "about": "Plane-wave PAW DFT on slabs in the DFT code, with no zero-point terms. A learned potential proposed the structures, r²SCAN+rVV10 converged them, and any other method is a single point on those. This sort of step missed our check against measurements. Against 3 measured activation energies of hydrides' and HCl's sticking on Si(001) and Ge(001), with zero-point terms added and the lowest of our mechanisms for each, r²SCAN+rVV10 was off by 0.33 eV on average (98% of their mean size), and too low in each. On the same structures the error was 0.26 eV (77%) in HSE06-D3(BJ), 0.21 eV (62%) in rev-vdW-DF2, 0.19 eV (57%) in RPBE. An apparent activation energy of sticking is only a rough measure of the saddle's energy from the gas. RPBE has no dispersion term, so can put a state that dispersion binds, as it does a large adsorbed molecule, far too high. The methods' agreement is therefore also counted without it."}], "members": [{"member": "at two bonded surface atoms (bare Si and bare Si)", "r²SCAN+rVV10": -2.41, "CCSD(T) on a cluster": -2.43, "HSE06-D3(BJ)": -2.54, "rev-vdW-DF2": -2.21, "RPBE": -1.52, "ωB97M-V on a cluster": -2.44}, {"member": "at two top atoms that face each other across a trough (bare Si and bare Si)", "r²SCAN+rVV10": -2.34, "HSE06-D3(BJ)": -2.53, "rev-vdW-DF2": -2.35, "RPBE": -1.64}], "agreement": {"margin": 0.03, "all methods but CCSD(T) on a cluster and RPBE and ωB97M-V on a cluster": {"on_each_member's_sign": {"agree": 2, "disagree": 0}, "on_each_pair's_order": {"agree": 0, "disagree": 1}}, "all methods": {"on_each_member's_sign": {"agree": 2, "disagree": 0}, "on_each_pair's_order": {"agree": 0, "disagree": 1}}, "HSE06-D3(BJ) against r²SCAN+rVV10": {"on_each_member's_sign": {"agree": 2, "disagree": 0}, "on_each_pair's_order": {"agree": 0, "disagree": 0, "too_close_to_tell": 1}, "mean_difference": -0.16, "mean_absolute_difference_as_percent_of_the_mean_size": 6.7, "mean_absolute_difference_in_changes_between_members_as_percent_of_their_mean_size": 85.7}, "rev-vdW-DF2 against r²SCAN+rVV10": {"on_each_member's_sign": {"agree": 2, "disagree": 0}, "on_each_pair's_order": {"agree": 0, "disagree": 1}, "mean_difference": 0.095, "mean_absolute_difference_as_percent_of_the_mean_size": 4.4, "mean_absolute_difference_in_changes_between_members_as_percent_of_their_mean_size": 300.0}, "RPBE against r²SCAN+rVV10": {"on_each_member's_sign": {"agree": 2, "disagree": 0}, "on_each_pair's_order": {"agree": 0, "disagree": 1}, "mean_difference": 0.795, "mean_absolute_difference_as_percent_of_the_mean_size": 33.5, "mean_absolute_difference_in_changes_between_members_as_percent_of_their_mean_size": 271.4}}}]}